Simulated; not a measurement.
{"formula": "Sc3InN", "space_group": "Pm-3m", "property": "relaxed structure and formation energy", "method": {"name": "r²SCAN", "program": "dft", "known_error": "On compounds other than oxides and halides in our tests, it missed measured formation enthalpies by 0.06 eV per atom and volumes by 1.6% on average."}, "notes": ["A learned potential took the relaxation's first steps, and DFT finished it. No distortion of lower symmetry was looked for, except any that an order of spins or orbitals brings, so the crystal may be unstable against one.", "The hull is built from a list of measured and predicted phases of these elements, in the same method. Most of those were relaxed by a learned potential and then loosely by DFT, which in a few left the potential's cell as it was.", "In our tests the cohesive energies of 22 transition metals missed by 0.4 eV per atom on average, and a compound carries its elements' errors in proportion.", "The states at the Fermi level are averaged over about 0.1 eV.", "The formation energy is relative to hcp Sc (ferromagnetic in r²SCAN, unlike the real metal; the moments lower it by about 40 meV per atom), tetragonal In and N₂ molecules.", "Our list of phases has no other structure of this formula, so none was compared."], "structure": {"cell": {"a": 4.455}, "sites": [["Sc", "3c", 0, 0.5, 0.5], ["In", "1a", 0, 0, 0], ["N", "1b", 0.5, 0.5, 0.5]], "relaxed_in": "r²SCAN", "before_relaxation": {"source": "a measured one from the Crystallography Open Database", "space_group": "Pm-3m", "cell": {"a": 4.448}, "sites": [["Sc", "3c", 0, 0.5, 0.5], ["In", "1a", 0, 0, 0], ["N", "1b", 0.5, 0.5, 0.5]]}}, "values": {"formation_energy_eV_per_atom": -1.271, "energy_above_hull_meV_per_atom": 0, "cohesive_energy_eV_per_atom": 5.13, "band_gap_eV": 0.0, "states_at_fermi_level_per_eV_per_atom": 0.47, "unenhanced_sommerfeld_coefficient_mJ_per_K2_per_mol_of_atoms": 1.12, "density_g_per_cm3": 4.95, "volume_Å3_per_atom": 17.68, "magnetic_order": "none", "dimensions_of_bonding": 3, "is_polar": false, "nearest_neighbours_Å": {"Sc–N": 2.23, "Sc–In": 3.15}, "neighbours": {"Sc": "2 N at 2.23 Å (180° apart), 8 Sc at 3.15 Å and 4 In at 3.15 Å", "In": "12 Sc at 3.15 Å [cuboctahedron]", "N": "6 Sc at 2.23 Å [NSc₆ octahedron]"}, "lowest_mixture_of_other_formulas": [{"formula": "Sc2In", "space_group": "P6_3/mmc", "share_of_atoms": 0.6, "formation_energy_eV_per_atom": -0.477, "structure_is_from": "the Materials Project"}, {"formula": "ScN", "space_group": "Fm-3m", "share_of_atoms": 0.4, "formation_energy_eV_per_atom": -2.18, "structure_is_from": "the Materials Project"}], "energy_above_that_mixture_meV_per_atom": -113}, "measured": ["Measured at an unlisted temperature: a = 4.448 Å (Kirchner et al., Solid State Sciences 5, 1247, 2003; COD 1533894). The relaxed volume is 0.5% larger.", "Measured: volume 17.60 Å³/atom (diffraction)."], "notes_on_the_results": {"notes": ["The relaxed crystal is itself among the listed phases, one from the Materials Project, and the Materials Project or the COD lists a sample in its space group.", "No lower state came from starting with parallel spins."]}, "run_times": {"relaxation_and_ground_state": ["r²SCAN single point, 5 runs (5 atoms): from 5 s (500 k-points, light settings) to 17 s (500 k-points, spin-polarised, light settings) on 4 vCPUs (Intel Xeon), summing to 48 s.", "r²SCAN relaxation (5 atoms, 500 k-points, 4 steps): 20 s on 4 vCPUs (Intel Xeon).", "r²SCAN single point with band energies (5 atoms, 500 k-points, bands at 118 k-points): 17 s on 4 vCPUs (Intel Xeon).", "Together these used 5.7 vCPU-minutes."]}}